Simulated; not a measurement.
{"formula": "RhIr2Sn4", "space_group": "R-3m", "property": "electric field gradients and quadrupole couplings", "method": {"name": "r²SCAN", "program": "dft", "known_error": "These runs use's own PAW data, which differ from the ground state's."}, "notes": ["The gradients are for atoms at rest. Vzz is the tensor's principal value of largest size. A coupling is the size of eQVzz/h, for the isotope's tabulated quadrupole moment Q (Stone, IAEA, INDC(NDS)-0833, 2021). A site's number counts its element's sites in the structure's order.", "Spin–orbit coupling is left out, which can move the gradients at and beside Ir and Sn. In our tests it moved some heavy elements' by next to nothing, and Bi's in Bi₂Se₃ by over half."], "caution": "Some of these results are doubtful; see the notes after them.", "structure": {"cell": {"a": 4.155, "c": 28.461}, "sites": [["Rh", "3a", 0, 0, 0], ["Ir", "6c", 0, 0, 0.097], ["Sn", "6c", 0, 0, 0.1985], ["Sn", "6c", 0, 0, 0.3793]], "relaxed_in": "r²SCAN", "starting_structure": "a calculated one from the Alexandria database"}, "values": {"sites": {"Rh": {"Vzz_1e21_V_per_m2": -10.2, "asymmetry": 0.0}, "Ir": {"Vzz_1e21_V_per_m2": -22.9, "asymmetry": 0.0, "Vzz_axis": "along c (along its bonds to Rh and Sn)", "isotope": "191Ir", "quadrupole_coupling_size_MHz": 451, "highest_NQR_line_MHz": 226}, "Sn1": {"Vzz_1e21_V_per_m2": 3.94, "asymmetry": 0.0}, "Sn2": {"Vzz_1e21_V_per_m2": 10.1, "asymmetry": 0.0}}}, "ground_state": {"method": "r²SCAN", "program": "dft", "energy_above_hull_meV_per_atom": 43, "magnetic_order": "none"}, "notes_on_the_results": {"notes": ["By Löwdin's projections in the DFT code, Ir's d orbitals hold 8.23 electrons, and dxy + dx²−y² − (dxz + dyz)/2 − dz² is +0.07, with z along the axis of Vzz. These counts move charge from anions to cations, so they compare only between sites with like neighbours, and to about 0.03 electron. A positive imbalance makes Vzz more positive, but uneven p orbitals, which aren't counted, often outweigh it.", "The gradient at Ir is less sure than the known error says.", "At Rh, Sn1 and Sn2, a coarser mesh of k-points may change the gradient by up to a quarter, or by 0.04 × 10²¹ V/m² where it is small."]}, "run_times": {"this_property": ["r²SCAN single point with electric field gradients (7 atoms, 3,267 k-points): 46 s on 4 vCPUs (Intel Xeon).", "r²SCAN single point with electric field gradients on a coarser k-mesh as a check (7 atoms, 1,350 k-points): 42 s on 4 vCPUs (Intel Xeon).", "r²SCAN single point (7 atoms, 722 k-points): 23 s on 4 vCPUs (AMD EPYC).", "Together these used 7.4 vCPU-minutes."]}}